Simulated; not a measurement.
{"series": "SiClN(CH3)2*, on the clean faces of conductors", "what_changes": "the face", "about": "These values are gathered from the members' own records, and the series may have further members that aren't given here. A pair of members is compared in the methods that have both. The methods disagree on it if two put it in opposite orders, each by more than any stated margin, and it's otherwise too close to tell if one is within that margin. Signs are counted likewise. A percentage is null where the mean size is within the margin. Agreement between methods doesn't show that they're right.", "quantities": [{"quantity": "the energy of 2 CH4(g) + NH3(g) + SiH4(g) + HCl(g) → SiClN(CH3)2* + 5 H2(g), in eV", "methods_and_checks": ["Plane-wave PAW DFT. rev-vdW-DF2 made the structures and vibrations, from starts that learned potentials proposed, and r²SCAN+rVV10, optB88-vdW and RPBE are single points on those structures. optB88-vdW is close kin to rev-vdW-DF2, so their agreement shows little, and RPBE has no dispersion, so it binds large fragments too weakly. A star marks what is adsorbed. Each fragment is alone in its cell on a clean face, where a film that grows is crowded and rough. Energies are electronic, with no zero-point energy unless they say so. Against 9 binding energies of H, O and small molecules on Ru, Rh and Ir, derived from measurements, the mean absolute error was 0.33 eV (29% of the mean size) in rev-vdW-DF2, 0.49 (43%) in r²SCAN+rVV10, 0.33 (29%) in optB88-vdW and 0.29 (25%) in RPBE. In rev-vdW-DF2, all of them were too strong. RPBE's error is mostly that of NH₃ and two alkanes, which it binds too weakly or not at all. In rev-vdW-DF2, 7 differences between them of over 0.2 eV (0.61 on average) were 25% off, and 100% had the right sign. So rev-vdW-DF2 missed our pass mark (0.2 eV and 25%, with differences under 50% off and 85% right in sign). Trends between faces are barely tested. No measured case had a halogen, a precursor or a large ligand, or was on Mo or a compound."], "members": [{"member": "C49-TiSi₂(021)", "rev-vdW-DF2": -0.49, "r²SCAN+rVV10": -0.33, "optB88-vdW": -0.47, "RPBE": 1.11}, {"member": "C54-TiSi₂(111)", "rev-vdW-DF2": -0.2, "r²SCAN+rVV10": 0.06, "optB88-vdW": -0.2, "RPBE": 1.35}, {"member": "CoSi(100)", "rev-vdW-DF2": -0.9, "r²SCAN+rVV10": -0.93, "optB88-vdW": -0.84, "RPBE": 0.91}, {"member": "CoSi₂(110)", "rev-vdW-DF2": -0.45, "r²SCAN+rVV10": -0.4, "optB88-vdW": -0.43, "RPBE": 1.26}, {"member": "CoSi₂(111)", "rev-vdW-DF2": -0.61, "r²SCAN+rVV10": -0.62, "optB88-vdW": -0.6, "RPBE": 1.01}, {"member": "CsCl-type RuSi(110)", "rev-vdW-DF2": -0.99, "r²SCAN+rVV10": -0.79, "optB88-vdW": -1.02, "RPBE": 0.7}, {"member": "HfSi(210)", "rev-vdW-DF2": -0.86, "r²SCAN+rVV10": -0.65, "optB88-vdW": -0.92, "RPBE": 0.81}, {"member": "IrSi(011)", "rev-vdW-DF2": -1.84, "r²SCAN+rVV10": -1.91, "optB88-vdW": -1.83, "RPBE": -0.1}, {"member": "MnP-type RhSi(011)", "rev-vdW-DF2": -1.41, "r²SCAN+rVV10": -1.33, "optB88-vdW": -1.42, "RPBE": 0.36}, {"member": "Mo₃Si(110)", "rev-vdW-DF2": -0.86, "r²SCAN+rVV10": -0.66, "optB88-vdW": -0.88, "RPBE": 0.82}, {"member": "Mo₅Si₃(110)", "rev-vdW-DF2": -0.59, "r²SCAN+rVV10": -0.38, "optB88-vdW": -0.66, "RPBE": 1.0}, {"member": "NbSi₂(10-12)", "rev-vdW-DF2": -0.78, "r²SCAN+rVV10": -0.57, "optB88-vdW": -0.71, "RPBE": 0.98}, {"member": "NiSi(010)", "rev-vdW-DF2": -1.33, "r²SCAN+rVV10": -1.37, "optB88-vdW": -1.32, "RPBE": 0.44}, {"member": "NiSi(111)", "note": "It moves an atom of the slab by 0.79 Å, so it doesn't simply lie on the face as that was cut.", "rev-vdW-DF2": -0.95, "r²SCAN+rVV10": -1.01, "optB88-vdW": -0.91, "RPBE": 0.84}, {"member": "NiSi₂(111)", "rev-vdW-DF2": -0.27, "r²SCAN+rVV10": -0.16, "optB88-vdW": -0.3, "RPBE": 1.37}, {"member": "PtSi(011)", "rev-vdW-DF2": -0.78, "r²SCAN+rVV10": -0.83, "optB88-vdW": -0.78, "RPBE": 0.85}, {"member": "ScSi(010)", "note": "In DFT 4 of its 5 starts didn't stay whole, and the lowest of those became SiN(CH3)2* + Cl*, so this minimum may be a high and short-lived one, whose energy is no guide to how strongly the face binds it.", "rev-vdW-DF2": -0.47, "r²SCAN+rVV10": -0.25, "optB88-vdW": -0.58, "RPBE": 1.07}, {"member": "TaSi₂(10-12)", "rev-vdW-DF2": -0.78, "r²SCAN+rVV10": -0.61, "optB88-vdW": -0.7, "RPBE": 1.0}, {"member": "TiSi(210)", "rev-vdW-DF2": -0.7, "r²SCAN+rVV10": -0.45, "optB88-vdW": -0.74, "RPBE": 1.0}, {"member": "Ti₅Si₃(0001)", "note": "It has no spin in r²SCAN+rVV10, which would make the slab a stronger magnet. Its energy includes rev-vdW-DF2's change with spin less the clean slab's, of -0.01 eV. It had the program's warning on its electronic state: unconfirmed state. In DFT 1 of its 2 starts didn't stay whole, and the lowest of those became SiN(CH3)2* + Cl*, so this minimum may be a high and short-lived one, whose energy is no guide to how strongly the face binds it.", "rev-vdW-DF2": -1.87, "r²SCAN+rVV10": -1.68, "optB88-vdW": -1.89, "RPBE": 0.04}, {"member": "ZrSi₂(021)", "rev-vdW-DF2": -0.45, "r²SCAN+rVV10": -0.31, "optB88-vdW": -0.46, "RPBE": 1.21}, {"member": "hexagonal MoSi₂(10-11)", "rev-vdW-DF2": -0.93, "r²SCAN+rVV10": -0.78, "optB88-vdW": -0.85, "RPBE": 0.92}, {"member": "tetragonal MoSi₂(110)", "rev-vdW-DF2": -0.88, "r²SCAN+rVV10": -0.74, "optB88-vdW": -0.89, "RPBE": 0.85}, {"member": "tetragonal MoSi₂(112)", "rev-vdW-DF2": -0.53, "r²SCAN+rVV10": -0.4, "optB88-vdW": -0.53, "RPBE": 1.14}, {"member": "tetragonal WSi₂(112)", "rev-vdW-DF2": -0.57, "r²SCAN+rVV10": -0.46, "optB88-vdW": -0.56, "RPBE": 1.12}, {"member": "δ-Ni₂Si(100)", "rev-vdW-DF2": -1.17, "r²SCAN+rVV10": -1.18, "optB88-vdW": -1.14, "RPBE": 0.56}], "agreement": {"margin": 0.05, "all methods but RPBE": {"on_each_member's_sign": {"agree": 25, "disagree": 1}, "on_each_pair's_order": {"agree": 263, "disagree": 14, "too_close_to_tell": 48}}, "all methods": {"on_each_member's_sign": {"agree": 1, "disagree": 24, "too_close_to_tell": 1}, "on_each_pair's_order": {"agree": 258, "disagree": 21, "too_close_to_tell": 46}}, "r²SCAN+rVV10 against rev-vdW-DF2": {"on_each_member's_sign": {"agree": 25, "disagree": 1}, "on_each_pair's_order": {"agree": 276, "disagree": 5, "too_close_to_tell": 44}, "mean_difference": 0.112, "mean_absolute_difference_as_percent_of_the_mean_size": 16.0, "mean_absolute_difference_in_changes_between_members_as_percent_of_their_mean_size": 26.3}, "optB88-vdW against rev-vdW-DF2": {"on_each_member's_sign": {"agree": 26, "disagree": 0}, "on_each_pair's_order": {"agree": 286, "disagree": 1, "too_close_to_tell": 38}, "mean_difference": 0.00115, "mean_absolute_difference_as_percent_of_the_mean_size": 3.9, "mean_absolute_difference_in_changes_between_members_as_percent_of_their_mean_size": 10.9}, "RPBE against rev-vdW-DF2": {"on_each_member's_sign": {"agree": 1, "disagree": 24, "too_close_to_tell": 1}, "on_each_pair's_order": {"agree": 276, "disagree": 5, "too_close_to_tell": 44}, "mean_difference": 1.7, "mean_absolute_difference_as_percent_of_the_mean_size": 204.4, "mean_absolute_difference_in_changes_between_members_as_percent_of_their_mean_size": 22.3}}}]}